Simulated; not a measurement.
{"formula": "C16H14Cl2Cu2N2O2", "space_group": "P2_1/c", "property": "effective masses", "method": {"name": "r²SCAN+rVV10 without spin–orbit coupling or phonons, as the bare bands' conductivity masses, averaged over each edge's carriers at 300 K", "program": "The DFT code and BoltzTraP2 26.3.1"}, "notes": ["The layers lie in the bc plane.", "A carrier's mass is the harmonic mean over directions.", "The distance to the next band is the least at one k-point, among the states within 0.1 eV of the edge.", "A density-of-states mass gives the effective density of states at 300 K, and can lie under the conductivity mass where a band isn't parabolic.", "Values are capped at 50 mₑ. A heavier mass is only rough, and the interpolation's noise can make it far too light.", "Coordinates of k are in the reciprocal axes of the conventional cell.", "The remaining notes are on the crystal's structure and ground state.", "r²SCAN binds monovalent Cu in halides too weakly against divalent Cu and the metal, by 0.3 to 0.5 eV for each Cu atom in our tests against measurement. So it makes the real CuCl, CuBr and CuI unstable, and halides with less Cu too stable.", "r²SCAN+rVV10 puts Cu's and Ag's filled d levels too high, so such a compound's gap is typically 0.6 to 1.1 eV too narrow, and can close."], "caution": "Some of these results are doubtful; see the notes after them.", "structure": {"cell": {"a": 10.234, "b": 6.032, "c": 13.545, "beta": 109.15}, "sites": [["N", "4e", 0.232, 0.052, 0.2221], ["H", "4e", 0.0046, 0.09, 0.5679], ["H", "4e", 0.057, 0.2582, 0.8481], ["H", "4e", 0.1529, 0.5897, 0.446], ["H", "4e", 0.1938, 0.7664, 0.7601], ["H", "4e", 0.2534, 0.128, 0.6754], ["H", "4e", 0.3652, 0.1611, 0.92], ["H", "4e", 0.389, 0.6975, 0.5723], ["Cu", "4e", 0.4274, 0.048, 0.3101], ["C", "4e", 0.0079, 0.6141, 0.6567], ["C", "4e", 0.0427, 0.2426, 0.6089], ["C", "4e", 0.045, 0.5785, 0.3979], ["C", "4e", 0.1468, 0.6203, 0.7162], ["C", "4e", 0.1806, 0.2379, 0.169], ["C", "4e", 0.3545, 0.0182, 0.4925], ["C", "4e", 0.4206, 0.1841, 0.4444], ["C", "4e", 0.4419, 0.6639, 0.0508], ["O", "4e", 0.2308, 0.0296, 0.4829], ["Cl", "4e", 0.4665, 0.6514, 0.3089]], "relaxed_in": "r²SCAN+rVV10", "starting_structure": "a measured one from the Crystallography Open Database"}, "values": {"electron_mass_mₑ": "over 50", "electron_masses_by_direction_mₑ": {"at 20° from [101]": "over 50", "at 3° from [10−1]": "over 50", "along b": "over 50"}, "electron_mass_within_layers_mₑ": "over 50", "electron_density_of_states_mass_mₑ": 20, "effective_density_of_conduction_states_at_300_K_per_cm3": 2.3e+21, "conduction_bottom_at": "zone-boundary point k = (0.5, 0, 0)", "distance_to_the_next_conduction_band_eV": 0.0, "hole_mass_mₑ": 8.5, "hole_masses_by_direction_mₑ": {"along b": 3.5, "along c": 14, "normal to the bc plane": "over 50"}, "hole_mass_within_layers_mₑ": 5.7, "hole_density_of_states_mass_mₑ": 16, "effective_density_of_valence_states_at_300_K_per_cm3": 1.6e+21, "valence_top_at": "near k = (0.5, 0.25, 0)", "distance_to_the_next_valence_band_eV": 0.0}, "ground_state": {"method": "r²SCAN+rVV10", "program": "dft", "energy_above_hull_meV_per_atom": 248, "magnetic_order": "none"}, "notes_on_the_results": {"notes": ["The conduction band comes within 0.02 eV of its bottom at a point near k = (0.5, 0.25, 0) too.", "Electrons, whose edge lies at the zone-boundary point k = (0.5, 0, 0): 53 mₑ at 20° from [101], 87 at 3° from [10−1] and 130 along b, with a harmonic mean of 79. Within the layers the mass runs from 77 mₑ along c to 130 along b, with a harmonic mean of 98. Their band comes within 0.02 eV of that edge at a point near k = (0.5, 0.25, 0), where the gap counts as direct. Their density-of-states mass, with all bands and valleys, is 20.4 mₑ. At the edge's own wavevector, the next band lies 0.05 eV higher. Among the states within 0.1 eV of the edge, that vertical distance falls to zero.", "Holes, whose edge lies at a point near k = (0.5, 0.25, 0): 3.55 mₑ along b, 14.1 along c and 670 normal to the bc plane, with a harmonic mean of 8.47. Within the layers the mass runs from 3.55 mₑ along b to 14.1 along c, with a harmonic mean of 5.67. Their density-of-states mass, with all bands and valleys, is 16.1 mₑ. At the edge's own wavevector, the next band lies 0.04 eV lower. Among the states within 0.1 eV of the edge, that vertical distance falls to zero.", "The gap of these bands, 1.61 eV, is well under HSE06's with spin–orbit coupling, 2.79, so their edges may be other states than the real ones, or have other shapes.", "The remaining notes are on the crystal's structure and ground state.", "Its volume ends 5% smaller than in the measured structure from which it began. The calculation leaves out thermal and zero-point expansion."], "on_the_method": {"known_error": "We have no test on bands as narrow as its electrons' and holes', whose masses depend strongly on the functional, and whose real carriers often hop as small polarons."}}, "run_times": {"this_property": ["r²SCAN+rVV10 single point with band energies, 7 runs (76 atoms, 12 k-points): from 7 s (bands at 2 k-points) to 1.8 min (bands at 320 k-points) on 16 vCPUs (AMD EPYC), summing to 6.4 min.", "BoltzTraP2, band interpolation and Boltzmann transport (76 atoms, 12 bands, 678 irreducible k-points): 15 s on 4 vCPUs (AMD EPYC).", "Together these used 1.7 vCPU-hours."]}}